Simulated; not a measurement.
{"formula": "Sr4Cu3Zn", "space_group": "Pmm2", "property": "plasma frequency and Fermi velocity", "method": {"name": "r²SCAN", "program": "The DFT code and BoltzTraP2 26.3.1", "known_error": "In our tests on 28 metals, its plasma frequencies missed the measured ones by 13% in the median and were mostly too high, most of all in the magnets Fe and FeSn, at 1.7 and 2.6 times the measured."}, "notes": ["BoltzTraP2 interpolated the bands from 1045 irreducible k-points. The sums over the Fermi surface are at 300 K, without spin–orbit coupling. The plasma frequency is Drude's, unscreened. All electrons are taken to have one mean free path λ, which isn't calculated. Correlations that make electrons heavier are left out."], "values": {"plasma_frequency_eV": 3.8, "rms_fermi_velocity_1e5_m_per_s": 5.23, "resistivity_times_mean_free_path_1e-16_ohm_m2": 19.3, "lowest_plasma_frequency_eV": 2.89, "highest_plasma_frequency_eV": 4.62, "resistivity_times_mean_free_path_along_best_axis_1e-16_ohm_m2": 14.2, "resistivity_times_mean_free_path_along_worst_axis_1e-16_ohm_m2": 31.9}, "structure": {"cell": {"a": 4.512, "b": 4.417, "c": 11.674}, "sites": [["Sr", "1a", 0, 0, 0], ["Sr", "1b", 0, 0.5, 0.2868], ["Sr", "1c", 0.5, 0, 0.5035], ["Sr", "1d", 0.5, 0.5, 0.7777], ["Cu", "1a", 0, 0, 0.6893], ["Cu", "1b", 0, 0.5, 0.5912], ["Cu", "1c", 0.5, 0, 0.1945], ["Zn", "1d", 0.5, 0.5, 0.0895]], "relaxed_in": "r²SCAN", "starting_structure": "a calculated one from the Alexandria database"}, "ground_state": {"method": "r²SCAN", "program": "dft", "energy_above_hull_meV_per_atom": 34, "magnetic_order": "none"}, "notes_on_the_results": {"notes": ["The plasma frequency is 4.62 eV along b, 3.70 along a and 2.89 along c, with a root mean square of 3.80. On their own k-mesh, these sums have 0.59 states per eV and atom at the Fermi level.", "The resistivity times λ is 14.2 × 10⁻¹⁶ Ω m² along b, 18.7 along a and 31.9 along c, with a harmonic mean of 19.3."]}, "run_times": {"this_property": ["r²SCAN single point with band energies (8 atoms, 196 k-points, bands at 72 k-points): 36 s on 4 vCPUs (AMD EPYC).", "r²SCAN single point with band energies, 6 runs (8 atoms, 196 k-points): from 16 s (bands at 168 k-points) to 31 s (bands at 1,045 k-points) on 16 vCPUs (AMD EPYC), summing to 2.4 min.", "BoltzTraP2, band interpolation and Boltzmann transport, 4 runs (8 atoms, 6 bands): from 5 s (72 irreducible k-points) to 9 s (1,045 irreducible k-points) on 4 vCPUs (AMD EPYC), summing to 27 s.", "Together these used 42 vCPU-minutes."]}}